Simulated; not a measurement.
{"subject": "A step of wet etching: the Si–N bond of Si(NHSiH₃)F₂–NHSiH₃, attacked in water by two HF, with 3 further water molecules", "context": "The cluster is a free molecule that stands for one site of silicon nitride, with no lattice to hold it. The etchant is met in concentrated HF. Clusters and etchants are crossed systematically, so this needn't be a workable etch, and one step's rate isn't a film's etch rate.", "cluster_smiles": "F[Si:1](F)(N[SiH3])[NH:2][SiH3]", "etchant_smiles": "[FH:3].F", "numbered_atoms": "1 is the centre, 2 leaves it, and 3 or an atom like it attacks. Protons on N, O, S and halogens are free to move, so the names are of the starting forms.", "total_charge": 0, "method": {"search": "A learned potential (OrbMol-v2), with a correction for the solvent that we fitted to DFT, searched at random for the complexes, intermediates and saddles, with protons passing directly or by way of the other molecules. It kept only paths on which the named etchant breaks the named bond, though a water may bind the centre too, and which leave the cluster's other bonds whole. So an attack by another of the molecules, on another bond or on a capping group may be faster. Most of that search ran on a quicker network that we taught to copy the potential, which then refined the lowest. All structures are closed shells, so no path by way of radicals, or of the solid's own electrons and holes, was searched.", "structures_and_vibrations": "B3LYP-D4 in PySCF, in a C-PCM continuum of water with SMD's radii (but at least 2 Å for metals), then converged the lowest candidates, followed each saddle downhill to both its ends by relaxations in short steps, and gave the vibrations, by differences of its forces. Its basis is def2-SVP on H to F, and def2-TZVP on heavier atoms without the main groups' f functions, with diffuse functions on N, chalcogens and halogens. Every structure, vibration and energy here is from DFT or beyond. ", "energies": "Final energies are single points by PySCF, in the def2-TZVPD basis with density fitting, in SMD's continuum of water at 25 °C, with SMD18's radii for Br and I and at least 2 Å for each metal. Elements past Kr have def2's scalar-relativistic core potentials, and there is no other relativity, no spin–orbit coupling and no counterpoise correction. The second continuum is C-PCM, with 1.2 times the van der Waals radii (1.32 Å for H, and at least 2.4 Å for metals) and no surface tensions. The values in a vacuum are on the same structures. There most ions with two or more negative charges don't bind their last electrons, which only the basis holds in. CCSD(T) is a composite estimate of its basis limit in a vacuum, with ωB97M-V's solvation energy added: Hartree–Fock in quadruple zeta, MP2's correlation extrapolated from triple and quadruple zeta (both by PySCF), and Psi4's DLPNO-CCSD(T) less its local MP2 in triple zeta, with its normal cut-offs, but for a tight one on pairs and looser ones on triples. The bases are jun-cc-pV(n+d)Z for H, B to F and Al to Cl, cc-pwCVnZ for the d block, and aug-cc-pwCVnZ less its highest diffuse shell for the heavier p block, with core potentials from Cu on. The d block's outer cores and the heavier p block's d shells are correlated, and other cores are frozen. On 14 small reactions of ours, the local approximation was 0.014 eV (0.6% of their mean size) from canonical CCSD(T) on average, and at most 0.04 eV (3%), and bound every complex a little too weakly.", "charges_and_bond_orders": "Charges, Wiberg's bond orders (both in intrinsic atomic orbitals) and frontier levels are ωB97M-V's in SMD. Atoms are numbered by their lines in that point's own structure, and angles are in degrees.", "free_energies": "A free energy adds to each method's energy the zero-point and thermal terms of a rigid rotor and harmonic oscillator, with Grimme's free-rotor entropy for soft modes, at 1 mol/L. Each state is the lowest arrangement that was found for it, with no symmetry number or entropy of conformers, so values are for one bond. Changes of conformer and of hydrogen bonds, the moves of protons away from an intermediate's centre or within the reactants' and products' complexes, and a metal's uptake of water are all taken to be fast.", "barriers_and_rates": "The barrier is the largest rise in free energy along the path, from the separate reactants, their complex, or any intermediate that is reached before that rise's top. B3LYP-D4, with estimated thermal terms, judges which minima off the path are so reached. But where such a minimum seemed deep enough to raise the barrier, and its way in lay within about 30 kJ/mol of that top, ωB97M-V at 25 °C settles it for all methods. Every method's barrier is along the path that is lowest by ωB97M-V, which needn't be its own lowest. Rates are Eyring's, with no tunnelling or recrossing. The continuum is that of pure water at 25 °C at every temperature, which is a rough stand-in for a hot or concentrated bath, and its own entropy is counted in the energy. Bringing molecules together costs a gas's entropy here, so a barrier from the separate reactants probably grows too fast with temperature, by roughly 15 kJ/mol in 100 K, and these rates give no reliable activation energy."}, "known_errors": "These calculations missed their check against measurements, in every method. On 31 measured rates of molecules in water, ωB97M-V's barriers are 13 kJ/mol (17%) off on average, which is over a hundredfold in rate. It orders 49 of 53 clearly different pairs of molecules' rates rightly, but its differences are about as far off as the measured ones are large. Against 19 etch rates of Si, Ge and their compounds, each taken as one site's barrier, it's 27 kJ/mol (30%) off, and orders only 16 of 21 clear pairs rightly, so it doesn't predict selectivities. Its 22 activation energies are 30 kJ/mol (51%) too low on average. No molecule tested an oxidation, fluoride's attack on Si, or any bond of Si or Ge but Si–O, and nothing tested HfO₂, ZrO₂, a low-k film or any III–V compound but AlN. For Si–N bonds, ωB97M-V's barriers are 38 kJ/mol (40%) too low on average against six etch rates of silicon nitride, and they wrongly make it faster than silica in dilute HF. In our own tests, three new searches in place of the one, with an earlier and less thorough way of following them up, moved 102 barriers by 4 kJ/mol (6%) on average, 13 of them by over 10, and by at most 26. Converging and vibrating the structures again in a triple-zeta basis on every atom moved 21 smaller cases' barriers by 1.2 kJ/mol (1.4%) on average, and by at most 4. The forces leave out the grid's response. Adding it, on a finer grid, moved 34 structures' free energies by 0.3 kJ/mol on average (0.4% of a typical barrier), and by at most 3.", "separate_reactants": {"about": "The zero of every level is the cluster alone at 1 mol/L, and the etchant together with its waters at 1 mol/L, each in the continuum. That leaves out the coming together of HF and HF from a dilute bath, whose free energy is +4 kJ/mol by ωB97M-V at 1 mol/L, from three waters round each.", "cluster": {"centre": "Si2", "centre's_charge": 1.96, "centre's_neighbours": [{"atoms": "Si2–N6", "group": "NH(Si), which leaves", "length_ang": 1.686, "bond_order": 0.83, "charge": -1.21, "hydrogen_bonds_accepted": 0}, {"atoms": "Si2–F1", "group": "F", "length_ang": 1.614, "bond_order": 0.62, "charge": -0.58, "hydrogen_bonds_accepted": 0, "angle_from_the_leaving_atom": 106}, {"atoms": "Si2–F3", "group": "F", "length_ang": 1.614, "bond_order": 0.62, "charge": -0.58, "hydrogen_bonds_accepted": 0, "angle_from_the_leaving_atom": 114}, {"atoms": "Si2–N4", "group": "NH(Si)", "length_ang": 1.686, "bond_order": 0.83, "charge": -1.21, "hydrogen_bonds_accepted": 0, "angle_from_the_leaving_atom": 114}], "highest_filled_eV": -10.273, "lowest_empty_eV": 0.793}, "etchant_with_its_waters": {"molecules": "2 HF + 3 H₂O", "highest_filled_eV": -11.835}}, "mechanism": "associative: the centre takes a new group, and the bond breaks afterwards", "lowest_path_found": [{"point": "the reactants' complex", "molecules": "Si₃H₈N₂F₂ + 2 HF + 3 H₂O", "free_energy_at_25_C_kJ_per_mol": {"ωB97M-V": 31.8, "PBE0-D3(BJ)": 26.7, "r²SCAN-D4": 24.5, "LC-ωPBE-D3(BJ)": 32.0, "ωB97M-V in C-PCM": 40.0}, "energy_without_thermal_terms_by_ωB97M-V_kJ_per_mol": -24.1, "centre": "Si2", "centre's_charge": 1.96, "centre's_neighbours": [{"atoms": "Si2–N6", "group": "NH(Si), which leaves", "length_ang": 1.678, "bond_order": 0.84, "charge": -1.21, "hydrogen_bonds_accepted": 0}, {"atoms": "Si2–F1", "group": "F", "length_ang": 1.609, "bond_order": 0.63, "charge": -0.58, "hydrogen_bonds_accepted": 0, "angle_from_the_leaving_atom": 108}, {"atoms": "Si2–F3", "group": "F", "length_ang": 1.611, "bond_order": 0.63, "charge": -0.58, "hydrogen_bonds_accepted": 0, "angle_from_the_leaving_atom": 114}, {"atoms": "Si2–N4", "group": "NH(Si)", "length_ang": 1.703, "bond_order": 0.8, "charge": -1.19, "hydrogen_bonds_accepted": 1, "angle_from_the_leaving_atom": 113}], "imaginary_modes_counted_as_real_per_cm": ["26i"]}, {"point": "saddle 1", "what": "Between the two ends of its descents, Si2–F9 forms and H22 moves from F9 to O10.", "unstable_mode_per_cm": "100i", "that_mode_mostly_changes": ["Si2–F9"], "free_energy_at_25_C_kJ_per_mol": {"ωB97M-V": 42.4, "PBE0-D3(BJ)": 45.7, "r²SCAN-D4": 33.9, "LC-ωPBE-D3(BJ)": 45.7, "ωB97M-V in C-PCM": 57.4}, "energy_without_thermal_terms_by_ωB97M-V_kJ_per_mol": -15.9, "centre": "Si2", "centre's_charge": 1.93, "centre's_neighbours": [{"atoms": "Si2–N6", "group": "NH(Si), which leaves", "length_ang": 1.697, "bond_order": 0.81, "charge": -1.2, "hydrogen_bonds_accepted": 0}, {"atoms": "Si2–F1", "group": "F", "length_ang": 1.64, "bond_order": 0.57, "charge": -0.6, "hydrogen_bonds_accepted": 0, "angle_from_the_leaving_atom": 101}, {"atoms": "Si2–F3", "group": "F", "length_ang": 1.617, "bond_order": 0.62, "charge": -0.58, "hydrogen_bonds_accepted": 0, "angle_from_the_leaving_atom": 113}, {"atoms": "Si2–N4", "group": "NH(Si)", "length_ang": 1.697, "bond_order": 0.8, "charge": -1.19, "hydrogen_bonds_accepted": 0, "angle_from_the_leaving_atom": 124}, {"atoms": "Si2–F9", "group": "F", "length_ang": 2.442, "bond_order": 0.13, "charge": -0.61, "hydrogen_bonds_accepted": 2, "angle_from_the_leaving_atom": 79}], "other_changing_bonds": [{"atoms": "F9–H22", "length_ang": 1.29, "bond_order": 0.28}, {"atoms": "O10–H22", "length_ang": 1.092, "bond_order": 0.54}]}, {"point": "intermediate 1", "what": "an adduct", "molecules": "Si₃H₈N₂F₃⁻ + HF + H₃O⁺ + 2 H₂O", "free_energy_at_25_C_kJ_per_mol": {"ωB97M-V": 19.6, "PBE0-D3(BJ)": 23.2, "r²SCAN-D4": 9.8, "LC-ωPBE-D3(BJ)": 24.2, "ωB97M-V in C-PCM": 32.4}, "energy_without_thermal_terms_by_ωB97M-V_kJ_per_mol": -55.2, "centre": "Si2", "centre's_charge": 1.9, "centre's_neighbours": [{"atoms": "Si2–N6", "group": "NH(Si), which leaves", "length_ang": 1.766, "bond_order": 0.68, "charge": -1.15, "hydrogen_bonds_accepted": 1}, {"atoms": "Si2–F1", "group": "F", "length_ang": 1.646, "bond_order": 0.59, "charge": -0.6, "hydrogen_bonds_accepted": 0, "angle_from_the_leaving_atom": 115}, {"atoms": "Si2–F3", "group": "F", "length_ang": 1.737, "bond_order": 0.46, "charge": -0.61, "hydrogen_bonds_accepted": 1, "angle_from_the_leaving_atom": 91}, {"atoms": "Si2–N4", "group": "NH(Si)", "length_ang": 1.714, "bond_order": 0.79, "charge": -1.19, "hydrogen_bonds_accepted": 0, "angle_from_the_leaving_atom": 125}, {"atoms": "Si2–F8", "group": "F", "length_ang": 1.749, "bond_order": 0.45, "charge": -0.6, "hydrogen_bonds_accepted": 1, "angle_from_the_leaving_atom": 89}]}, {"point": "saddle 2", "what": "Between the two ends of its descents, H17 moves from O11 to N6.", "unstable_mode_per_cm": "748i", "that_mode_mostly_changes": ["N6–H17", "O11–H17"], "free_energy_at_25_C_kJ_per_mol": {"ωB97M-V": 14.4, "PBE0-D3(BJ)": 14.9, "r²SCAN-D4": 3.1, "LC-ωPBE-D3(BJ)": 16.7, "ωB97M-V in C-PCM": 23.7}, "energy_without_thermal_terms_by_ωB97M-V_kJ_per_mol": -48.9, "note": "By ωB97M-V, with the thermal terms, it lies under a neighbouring minimum, and so is no barrier from that side.", "centre": "Si2", "centre's_charge": 1.91, "centre's_neighbours": [{"atoms": "Si2–N6", "group": "NH(Si), which leaves", "length_ang": 1.793, "bond_order": 0.63, "charge": -1.09, "hydrogen_bonds_accepted": 1}, {"atoms": "Si2–F1", "group": "F", "length_ang": 1.714, "bond_order": 0.47, "charge": -0.63, "hydrogen_bonds_accepted": 0, "angle_from_the_leaving_atom": 89}, {"atoms": "Si2–F3", "group": "F", "length_ang": 1.654, "bond_order": 0.58, "charge": -0.58, "hydrogen_bonds_accepted": 1, "angle_from_the_leaving_atom": 114}, {"atoms": "Si2–N4", "group": "NH(Si)", "length_ang": 1.712, "bond_order": 0.81, "charge": -1.18, "hydrogen_bonds_accepted": 0, "angle_from_the_leaving_atom": 125}, {"atoms": "Si2–F9", "group": "F", "length_ang": 1.733, "bond_order": 0.47, "charge": -0.61, "hydrogen_bonds_accepted": 1, "angle_from_the_leaving_atom": 90}], "other_changing_bonds": [{"atoms": "N6–H17", "length_ang": 1.368, "bond_order": 0.36}, {"atoms": "O11–H17", "length_ang": 1.166, "bond_order": 0.47}]}, {"point": "intermediate 2", "what": "an adduct", "molecules": "Si₃H₉N₂F₃ + HF + 3 H₂O", "free_energy_at_25_C_kJ_per_mol": {"PBE0-D3(BJ)": 0.5, "r²SCAN-D4": -6.9, "LC-ωPBE-D3(BJ)": -1.8, "ωB97M-V in C-PCM": 1.1}, "energy_without_thermal_terms_by_ωB97M-V_kJ_per_mol": -78.4, "note": "It's the same molecule as intermediate 7, but for its conformer and any protons away from the centre, with a like group named as the one that leaves. So no saddle need be crossed between them.", "centre": "Si2", "centre's_charge": 1.94, "centre's_neighbours": [{"atoms": "Si2–N6", "group": "NH₂(Si), which leaves", "length_ang": 1.85, "bond_order": 0.54, "charge": -0.97, "hydrogen_bonds_accepted": 0}, {"atoms": "Si2–F1", "group": "F", "length_ang": 1.728, "bond_order": 0.46, "charge": -0.61, "hydrogen_bonds_accepted": 1, "angle_from_the_leaving_atom": 88}, {"atoms": "Si2–F3", "group": "F", "length_ang": 1.697, "bond_order": 0.5, "charge": -0.63, "hydrogen_bonds_accepted": 0, "angle_from_the_leaving_atom": 89}, {"atoms": "Si2–N4", "group": "NH(Si)", "length_ang": 1.706, "bond_order": 0.82, "charge": -1.19, "hydrogen_bonds_accepted": 0, "angle_from_the_leaving_atom": 121}, {"atoms": "Si2–F8", "group": "F", "length_ang": 1.636, "bond_order": 0.61, "charge": -0.59, "hydrogen_bonds_accepted": 0, "angle_from_the_leaving_atom": 112}]}, {"point": "saddle 3", "what": "Between the two ends of its descents, H13 moves from F8 to N4.", "unstable_mode_per_cm": "406i", "that_mode_mostly_changes": ["N4–H13", "F8–H13"], "free_energy_at_25_C_kJ_per_mol": {"ωB97M-V": 9.9, "PBE0-D3(BJ)": 12.6, "r²SCAN-D4": 2.1, "LC-ωPBE-D3(BJ)": 11.7, "ωB97M-V in C-PCM": 13.6}, "energy_without_thermal_terms_by_ωB97M-V_kJ_per_mol": -55.2, "note": "By ωB97M-V, with the thermal terms, it lies under a neighbouring minimum, and so is no barrier from that side.", "centre": "Si2", "centre's_charge": 1.96, "centre's_neighbours": [{"atoms": "Si2–N6", "group": "NH₂(Si), which leaves", "length_ang": 1.834, "bond_order": 0.57, "charge": -0.97, "hydrogen_bonds_accepted": 0}, {"atoms": "Si2–F1", "group": "F", "length_ang": 1.691, "bond_order": 0.5, "charge": -0.63, "hydrogen_bonds_accepted": 0, "angle_from_the_leaving_atom": 89}, {"atoms": "Si2–F3", "group": "F", "length_ang": 1.677, "bond_order": 0.53, "charge": -0.63, "hydrogen_bonds_accepted": 0, "angle_from_the_leaving_atom": 90}, {"atoms": "Si2–N4", "group": "NH(Si)", "length_ang": 1.782, "bond_order": 0.67, "charge": -1.07, "hydrogen_bonds_accepted": 1, "angle_from_the_leaving_atom": 122}, {"atoms": "Si2–F9", "group": "F", "length_ang": 1.629, "bond_order": 0.62, "charge": -0.58, "hydrogen_bonds_accepted": 0, "angle_from_the_leaving_atom": 115}], "other_changing_bonds": [{"atoms": "N4–H13", "length_ang": 1.313, "bond_order": 0.4}, {"atoms": "F8–H13", "length_ang": 1.137, "bond_order": 0.41}]}, {"point": "intermediate 3", "what": "an adduct", "molecules": "Si₃H₁₀N₂F₃⁺ + F⁻ + 3 H₂O", "free_energy_at_25_C_kJ_per_mol": {"ωB97M-V": 17.5, "PBE0-D3(BJ)": 19.4, "r²SCAN-D4": 10.0, "LC-ωPBE-D3(BJ)": 17.8, "ωB97M-V in C-PCM": 22.0}, "energy_without_thermal_terms_by_ωB97M-V_kJ_per_mol": -56.3, "centre": "Si2", "centre's_charge": 1.98, "centre's_neighbours": [{"atoms": "Si2–N6", "group": "NH₂(Si), which leaves", "length_ang": 1.821, "bond_order": 0.6, "charge": -0.99, "hydrogen_bonds_accepted": 0}, {"atoms": "Si2–F1", "group": "F", "length_ang": 1.622, "bond_order": 0.64, "charge": -0.57, "hydrogen_bonds_accepted": 0, "angle_from_the_leaving_atom": 121}, {"atoms": "Si2–F3", "group": "F", "length_ang": 1.673, "bond_order": 0.53, "charge": -0.63, "hydrogen_bonds_accepted": 0, "angle_from_the_leaving_atom": 90}, {"atoms": "Si2–N4", "group": "NH₂(Si)", "length_ang": 1.825, "bond_order": 0.59, "charge": -0.97, "hydrogen_bonds_accepted": 0, "angle_from_the_leaving_atom": 122}, {"atoms": "Si2–F8", "group": "F", "length_ang": 1.678, "bond_order": 0.52, "charge": -0.62, "hydrogen_bonds_accepted": 0, "angle_from_the_leaving_atom": 89}]}, {"point": "saddle 4", "what": "Between the two ends of its descents, Si2–O11 forms.", "unstable_mode_per_cm": "71i", "that_mode_mostly_changes": ["Si2–O11"], "free_energy_at_25_C_kJ_per_mol": {"ωB97M-V": 16.7, "PBE0-D3(BJ)": 26.4, "r²SCAN-D4": 10.9, "LC-ωPBE-D3(BJ)": 21.9, "ωB97M-V in C-PCM": 24.1}, "energy_without_thermal_terms_by_ωB97M-V_kJ_per_mol": -64.6, "note": "By ωB97M-V, with the thermal terms, it lies under a neighbouring minimum, and so is no barrier from that side.", "centre": "Si2", "centre's_charge": 1.98, "centre's_neighbours": [{"atoms": "Si2–N6", "group": "NH₂(Si), which leaves", "length_ang": 1.892, "bond_order": 0.52, "charge": -0.94, "hydrogen_bonds_accepted": 0}, {"atoms": "Si2–F1", "group": "F", "length_ang": 1.636, "bond_order": 0.58, "charge": -0.58, "hydrogen_bonds_accepted": 0, "angle_from_the_leaving_atom": 88}, {"atoms": "Si2–F3", "group": "F", "length_ang": 1.613, "bond_order": 0.61, "charge": -0.58, "hydrogen_bonds_accepted": 0, "angle_from_the_leaving_atom": 96}, {"atoms": "Si2–N4", "group": "NH₂(Si)", "length_ang": 1.87, "bond_order": 0.55, "charge": -0.97, "hydrogen_bonds_accepted": 0, "angle_from_the_leaving_atom": 167}, {"atoms": "Si2–F8", "group": "F", "length_ang": 1.636, "bond_order": 0.58, "charge": -0.58, "hydrogen_bonds_accepted": 0, "angle_from_the_leaving_atom": 87}, {"atoms": "Si2–O11", "group": "OH₂", "length_ang": 3.048, "bond_order": 0.04, "charge": -0.82, "hydrogen_bonds_accepted": 1, "angle_from_the_leaving_atom": 65}]}, {"point": "intermediate 4", "what": "an adduct", "molecules": "Si₃H₁₂N₂OF₃⁺ + F⁻ + 2 H₂O", "free_energy_at_25_C_kJ_per_mol": {"ωB97M-V": -38.8, "PBE0-D3(BJ)": -26.8, "r²SCAN-D4": -46.0, "LC-ωPBE-D3(BJ)": -37.1, "ωB97M-V in C-PCM": -28.8}, "energy_without_thermal_terms_by_ωB97M-V_kJ_per_mol": -135.0, "centre": "Si2", "centre's_charge": 1.92, "centre's_neighbours": [{"atoms": "Si2–N6", "group": "NH₂(Si), which leaves", "length_ang": 1.937, "bond_order": 0.47, "charge": -0.92, "hydrogen_bonds_accepted": 0}, {"atoms": "Si2–F1", "group": "F", "length_ang": 1.686, "bond_order": 0.5, "charge": -0.61, "hydrogen_bonds_accepted": 0, "angle_from_the_leaving_atom": 90}, {"atoms": "Si2–F3", "group": "F", "length_ang": 1.673, "bond_order": 0.53, "charge": -0.63, "hydrogen_bonds_accepted": 0, "angle_from_the_leaving_atom": 90}, {"atoms": "Si2–N4", "group": "NH₂(Si)", "length_ang": 1.92, "bond_order": 0.49, "charge": -0.94, "hydrogen_bonds_accepted": 0, "angle_from_the_leaving_atom": 180}, {"atoms": "Si2–F8", "group": "F", "length_ang": 1.674, "bond_order": 0.53, "charge": -0.63, "hydrogen_bonds_accepted": 0, "angle_from_the_leaving_atom": 89}, {"atoms": "Si2–O11", "group": "OH₂", "length_ang": 1.829, "bond_order": 0.45, "charge": -0.72, "hydrogen_bonds_accepted": 0, "angle_from_the_leaving_atom": 88}]}, {"point": "saddle 5", "what": "Between the two ends of its descents, H23 moves from O12 to F9 and H26 moves from O11 to O12.", "unstable_mode_per_cm": "466i", "that_mode_mostly_changes": ["O11–H26", "O12–H26"], "free_energy_at_25_C_kJ_per_mol": {"ωB97M-V": -37.9, "PBE0-D3(BJ)": -28.4, "r²SCAN-D4": -49.5, "LC-ωPBE-D3(BJ)": -38.1, "ωB97M-V in C-PCM": -26.8}, "energy_without_thermal_terms_by_ωB97M-V_kJ_per_mol": -123.9, "centre": "Si2", "centre's_charge": 1.91, "centre's_neighbours": [{"atoms": "Si2–N6", "group": "NH₂(Si), which leaves", "length_ang": 1.945, "bond_order": 0.46, "charge": -0.92, "hydrogen_bonds_accepted": 0}, {"atoms": "Si2–F1", "group": "F", "length_ang": 1.691, "bond_order": 0.51, "charge": -0.63, "hydrogen_bonds_accepted": 0, "angle_from_the_leaving_atom": 90}, {"atoms": "Si2–F3", "group": "F", "length_ang": 1.687, "bond_order": 0.52, "charge": -0.64, "hydrogen_bonds_accepted": 0, "angle_from_the_leaving_atom": 89}, {"atoms": "Si2–N4", "group": "NH₂(Si)", "length_ang": 1.942, "bond_order": 0.47, "charge": -0.93, "hydrogen_bonds_accepted": 0, "angle_from_the_leaving_atom": 178}, {"atoms": "Si2–F8", "group": "F", "length_ang": 1.692, "bond_order": 0.5, "charge": -0.63, "hydrogen_bonds_accepted": 0, "angle_from_the_leaving_atom": 90}, {"atoms": "Si2–O11", "group": "OH", "length_ang": 1.763, "bond_order": 0.53, "charge": -0.82, "hydrogen_bonds_accepted": 1, "angle_from_the_leaving_atom": 89}], "other_changing_bonds": [{"atoms": "F9–H23", "length_ang": 1.349, "bond_order": 0.25}, {"atoms": "O11–H26", "length_ang": 1.279, "bond_order": 0.35}, {"atoms": "O12–H23", "length_ang": 1.068, "bond_order": 0.58}, {"atoms": "O12–H26", "length_ang": 1.15, "bond_order": 0.48}]}, {"point": "intermediate 5", "what": "an adduct", "molecules": "Si₃H₁₁N₂OF₃ + HF + 2 H₂O", "free_energy_at_25_C_kJ_per_mol": {"ωB97M-V": -62.6, "PBE0-D3(BJ)": -49.0, "r²SCAN-D4": -64.4, "LC-ωPBE-D3(BJ)": -60.9, "ωB97M-V in C-PCM": -58.0}, "energy_without_thermal_terms_by_ωB97M-V_kJ_per_mol": -136.9, "centre": "Si2", "centre's_charge": 1.91, "centre's_neighbours": [{"atoms": "Si2–N6", "group": "NH₂(Si), which leaves", "length_ang": 1.932, "bond_order": 0.47, "charge": -0.93, "hydrogen_bonds_accepted": 0}, {"atoms": "Si2–F1", "group": "F", "length_ang": 1.693, "bond_order": 0.5, "charge": -0.63, "hydrogen_bonds_accepted": 0, "angle_from_the_leaving_atom": 91}, {"atoms": "Si2–F3", "group": "F", "length_ang": 1.689, "bond_order": 0.5, "charge": -0.63, "hydrogen_bonds_accepted": 0, "angle_from_the_leaving_atom": 90}, {"atoms": "Si2–N4", "group": "NH₂(Si)", "length_ang": 1.953, "bond_order": 0.45, "charge": -0.92, "hydrogen_bonds_accepted": 0, "angle_from_the_leaving_atom": 178}, {"atoms": "Si2–F8", "group": "F", "length_ang": 1.693, "bond_order": 0.52, "charge": -0.64, "hydrogen_bonds_accepted": 0, "angle_from_the_leaving_atom": 89}, {"atoms": "Si2–O12", "group": "OH", "length_ang": 1.75, "bond_order": 0.54, "charge": -0.82, "hydrogen_bonds_accepted": 1, "angle_from_the_leaving_atom": 92}], "imaginary_modes_counted_as_real_per_cm": ["13i"]}, {"point": "saddle 6", "what": "Between the two ends of its descents, Si2–N6 breaks.", "unstable_mode_per_cm": "55i", "that_mode_mostly_changes": ["Si2–N6"], "free_energy_at_25_C_kJ_per_mol": {"ωB97M-V": -19.5, "PBE0-D3(BJ)": -7.2, "r²SCAN-D4": -21.7, "LC-ωPBE-D3(BJ)": -12.2, "ωB97M-V in C-PCM": -13.4}, "energy_without_thermal_terms_by_ωB97M-V_kJ_per_mol": -93.0, "centre": "Si2", "centre's_charge": 2.0, "centre's_neighbours": [{"atoms": "Si2–N6", "group": "NH₂(Si), which leaves", "length_ang": 3.19, "bond_order": 0.04, "charge": -1.02, "hydrogen_bonds_accepted": 0}, {"atoms": "Si2–F1", "group": "F", "length_ang": 1.669, "bond_order": 0.56, "charge": -0.62, "hydrogen_bonds_accepted": 0, "angle_from_the_leaving_atom": 83}, {"atoms": "Si2–F3", "group": "F", "length_ang": 1.636, "bond_order": 0.59, "charge": -0.6, "hydrogen_bonds_accepted": 0, "angle_from_the_leaving_atom": 68}, {"atoms": "Si2–N4", "group": "NH₂(Si)", "length_ang": 1.939, "bond_order": 0.46, "charge": -0.95, "hydrogen_bonds_accepted": 0, "angle_from_the_leaving_atom": 91}, {"atoms": "Si2–F8", "group": "F", "length_ang": 1.631, "bond_order": 0.59, "charge": -0.6, "hydrogen_bonds_accepted": 0, "angle_from_the_leaving_atom": 175}, {"atoms": "Si2–O11", "group": "OH", "length_ang": 1.669, "bond_order": 0.69, "charge": -0.88, "hydrogen_bonds_accepted": 1, "angle_from_the_leaving_atom": 73}]}, {"point": "the products' complex", "molecules": "Si₂H₆NOF₄⁻ + SiH₆N⁺ + 2 H₂O", "free_energy_at_25_C_kJ_per_mol": {"ωB97M-V": -89.4, "PBE0-D3(BJ)": -69.4, "r²SCAN-D4": -89.1, "LC-ωPBE-D3(BJ)": -81.2, "ωB97M-V in C-PCM": -83.0}, "energy_without_thermal_terms_by_ωB97M-V_kJ_per_mol": -172.9, "centre": "Si2", "centre's_charge": 1.95, "centre's_neighbours": [{"atoms": "Si2–N6", "group": "NH₃(Si), which leaves", "length_ang": 3.815, "bond_order": 0, "charge": -0.79, "hydrogen_bonds_accepted": 0}, {"atoms": "Si2–F1", "group": "F", "length_ang": 1.69, "bond_order": 0.53, "charge": -0.64, "hydrogen_bonds_accepted": 0}, {"atoms": "Si2–F3", "group": "F", "length_ang": 1.722, "bond_order": 0.48, "charge": -0.62, "hydrogen_bonds_accepted": 1}, {"atoms": "Si2–N4", "group": "NH₂(Si)", "length_ang": 1.975, "bond_order": 0.42, "charge": -0.95, "hydrogen_bonds_accepted": 0}, {"atoms": "Si2–F8", "group": "F", "length_ang": 1.699, "bond_order": 0.51, "charge": -0.65, "hydrogen_bonds_accepted": 0}, {"atoms": "Si2–F9", "group": "F", "length_ang": 1.709, "bond_order": 0.48, "charge": -0.62, "hydrogen_bonds_accepted": 0}, {"atoms": "Si2–O11", "group": "OH", "length_ang": 1.746, "bond_order": 0.56, "charge": -0.89, "hydrogen_bonds_accepted": 1}], "imaginary_modes_counted_as_real_per_cm": ["58i"]}], "barrier": {"at_25_C_kJ_per_mol": {"ωB97M-V": 43.0, "PBE0-D3(BJ)": 45.7, "r²SCAN-D4": 42.7, "LC-ωPBE-D3(BJ)": 48.6, "ωB97M-V in C-PCM": 57.4}, "range_over_the_methods_kJ_per_mol": 14.7, "that_range_as_percent_of_ωB97M-V's_barrier": 34, "by_ωB97M-V_it_runs": "from intermediate 5 to saddle 6", "its_parts_by_ωB97M-V_kJ_per_mol": {"energy_in_a_vacuum": 21.4, "the_continuum": 22.4, "zero_point_energy": -1.5, "thermal_enthalpy": -0.6, "minus_T_times_entropy": 1.2}, "the_same_rise_by_the_structures'_B3LYP-D4_kJ_per_mol": 47.8}, "rates": [{"celsius": 25, "barrier_by_ωB97M-V_kJ_per_mol": 43.0, "log10_of_the_rate_per_second_with_1_mol_per_L_of_etchant_with_its_parts_together": {"ωB97M-V": 5.3, "PBE0-D3(BJ)": 4.8, "r²SCAN-D4": 5.3, "LC-ωPBE-D3(BJ)": 4.3, "ωB97M-V in C-PCM": 2.7}}, {"celsius": 80, "barrier_by_ωB97M-V_kJ_per_mol": 52.9, "log10_of_the_rate_per_second_with_1_mol_per_L_of_etchant_with_its_parts_together": {"ωB97M-V": 5.0, "PBE0-D3(BJ)": 4.6, "r²SCAN-D4": 6.3, "LC-ωPBE-D3(BJ)": 4.6, "ωB97M-V in C-PCM": 2.8}}], "another_path": {"mechanism": "associative: the centre takes a new group, and the bond breaks afterwards", "points": ["the reactants' complex", "saddle 1", "intermediate 1", "saddle 2", "intermediate 2", "saddle 3", "intermediate 3", {"point": "saddle 7", "what": "Between the two ends of its descents, Si2–F9 forms.", "unstable_mode_per_cm": "95i", "that_mode_mostly_changes": ["Si2–F9"], "free_energy_at_25_C_kJ_per_mol": {"ωB97M-V": 21.4, "PBE0-D3(BJ)": 29.0, "r²SCAN-D4": 15.7, "LC-ωPBE-D3(BJ)": 24.9, "ωB97M-V in C-PCM": 26.8}, "energy_without_thermal_terms_by_ωB97M-V_kJ_per_mol": -57.1, "centre": "Si2", "centre's_charge": 1.97, "centre's_neighbours": [{"atoms": "Si2–N6", "group": "NH₂(Si), which leaves", "length_ang": 1.852, "bond_order": 0.56, "charge": -0.96, "hydrogen_bonds_accepted": 0}, {"atoms": "Si2–F1", "group": "F", "length_ang": 1.618, "bond_order": 0.62, "charge": -0.58, "hydrogen_bonds_accepted": 0, "angle_from_the_leaving_atom": 111}, {"atoms": "Si2–F3", "group": "F", "length_ang": 1.662, "bond_order": 0.55, "charge": -0.62, "hydrogen_bonds_accepted": 0, "angle_from_the_leaving_atom": 88}, {"atoms": "Si2–N4", "group": "NH₂(Si)", "length_ang": 1.845, "bond_order": 0.58, "charge": -0.96, "hydrogen_bonds_accepted": 0, "angle_from_the_leaving_atom": 141}, {"atoms": "Si2–F8", "group": "F", "length_ang": 1.666, "bond_order": 0.54, "charge": -0.61, "hydrogen_bonds_accepted": 0, "angle_from_the_leaving_atom": 87}, {"atoms": "Si2–F9", "group": "F", "length_ang": 2.879, "bond_order": 0.05, "charge": -0.69, "hydrogen_bonds_accepted": 3, "angle_from_the_leaving_atom": 61}]}, {"point": "intermediate 6", "what": "an adduct", "molecules": "Si₃H₁₀N₂F₄ + 3 H₂O", "free_energy_at_25_C_kJ_per_mol": {"ωB97M-V": -89.6, "PBE0-D3(BJ)": -71.6, "r²SCAN-D4": -86.9, "LC-ωPBE-D3(BJ)": -81.5, "ωB97M-V in C-PCM": -82.0}, "energy_without_thermal_terms_by_ωB97M-V_kJ_per_mol": -174.6, "centre": "Si2", "centre's_charge": 1.94, "centre's_neighbours": [{"atoms": "Si2–N6", "group": "NH₂(Si), which leaves", "length_ang": 1.954, "bond_order": 0.45, "charge": -0.94, "hydrogen_bonds_accepted": 0}, {"atoms": "Si2–F1", "group": "F", "length_ang": 1.684, "bond_order": 0.53, "charge": -0.62, "hydrogen_bonds_accepted": 0, "angle_from_the_leaving_atom": 89}, {"atoms": "Si2–F3", "group": "F", "length_ang": 1.685, "bond_order": 0.52, "charge": -0.64, "hydrogen_bonds_accepted": 0, "angle_from_the_leaving_atom": 88}, {"atoms": "Si2–N4", "group": "NH₂(Si)", "length_ang": 1.944, "bond_order": 0.46, "charge": -0.94, "hydrogen_bonds_accepted": 0, "angle_from_the_leaving_atom": 88}, {"atoms": "Si2–F8", "group": "F", "length_ang": 1.702, "bond_order": 0.49, "charge": -0.61, "hydrogen_bonds_accepted": 1, "angle_from_the_leaving_atom": 89}, {"atoms": "Si2–F9", "group": "F", "length_ang": 1.683, "bond_order": 0.53, "charge": -0.62, "hydrogen_bonds_accepted": 0, "angle_from_the_leaving_atom": 178}]}, {"point": "held point 1", "what": "No lower saddle was found for this part, in which Si2–N6 breaks. In its place this is the structure relaxed with Si2–N6 held apart, from which DFT falls to the bonded side when it's let go.", "force_left_on_that_bond_eV_per_ang": 0.1, "free_energy_at_25_C_kJ_per_mol": {"ωB97M-V": -41.6, "PBE0-D3(BJ)": -26.2, "r²SCAN-D4": -39.1, "LC-ωPBE-D3(BJ)": -29.8, "ωB97M-V in C-PCM": -41.5}, "energy_without_thermal_terms_by_ωB97M-V_kJ_per_mol": -103.0, "centre": "Si2", "centre's_charge": 2.04, "centre's_neighbours": [{"atoms": "Si2–N6", "group": "NH₂(Si), which leaves", "length_ang": 3.417, "bond_order": 0.03, "charge": -1.04, "hydrogen_bonds_accepted": 0}, {"atoms": "Si2–F1", "group": "F", "length_ang": 1.633, "bond_order": 0.59, "charge": -0.6, "hydrogen_bonds_accepted": 0, "angle_from_the_leaving_atom": 69}, {"atoms": "Si2–F3", "group": "F", "length_ang": 1.637, "bond_order": 0.58, "charge": -0.58, "hydrogen_bonds_accepted": 0, "angle_from_the_leaving_atom": 69}, {"atoms": "Si2–N4", "group": "NH₂(Si)", "length_ang": 1.909, "bond_order": 0.49, "charge": -0.96, "hydrogen_bonds_accepted": 0, "angle_from_the_leaving_atom": 84}, {"atoms": "Si2–F8", "group": "F", "length_ang": 1.622, "bond_order": 0.6, "charge": -0.6, "hydrogen_bonds_accepted": 0, "angle_from_the_leaving_atom": 176}, {"atoms": "Si2–F9", "group": "F", "length_ang": 1.658, "bond_order": 0.58, "charge": -0.62, "hydrogen_bonds_accepted": 0, "angle_from_the_leaving_atom": 89}]}, "the products' complex"], "barrier_at_25_C_kJ_per_mol": {"ωB97M-V": 48.0, "PBE0-D3(BJ)": 45.7, "r²SCAN-D4": 47.8, "LC-ωPBE-D3(BJ)": 51.7, "ωB97M-V in C-PCM": 57.4}}, "other_minima": [{"point": "intermediate 7", "what": "an adduct", "molecules": "Si₃H₉N₂F₃ + HF + 3 H₂O", "free_energy_at_25_C_kJ_per_mol": {"ωB97M-V": -15.9, "PBE0-D3(BJ)": -8.8, "r²SCAN-D4": -16.4, "LC-ωPBE-D3(BJ)": -11.7, "ωB97M-V in C-PCM": -8.8}, "energy_without_thermal_terms_by_ωB97M-V_kJ_per_mol": -84.0, "note": "It's the same molecule as intermediate 2, but for its conformer and any protons away from the centre, with a like group named as the one that leaves. So no saddle need be crossed between them.", "centre": "Si2", "centre's_charge": 1.95, "centre's_neighbours": [{"atoms": "Si2–N6", "group": "NH(Si), which leaves", "length_ang": 1.707, "bond_order": 0.8, "charge": -1.19, "hydrogen_bonds_accepted": 0}, {"atoms": "Si2–F1", "group": "F", "length_ang": 1.637, "bond_order": 0.59, "charge": -0.6, "hydrogen_bonds_accepted": 0, "angle_from_the_leaving_atom": 122}, {"atoms": "Si2–F3", "group": "F", "length_ang": 1.687, "bond_order": 0.53, "charge": -0.62, "hydrogen_bonds_accepted": 0, "angle_from_the_leaving_atom": 92}, {"atoms": "Si2–N4", "group": "NH₂(Si)", "length_ang": 1.96, "bond_order": 0.45, "charge": -0.96, "hydrogen_bonds_accepted": 0, "angle_from_the_leaving_atom": 92}, {"atoms": "Si2–F9", "group": "F", "length_ang": 1.643, "bond_order": 0.58, "charge": -0.59, "hydrogen_bonds_accepted": 0, "angle_from_the_leaving_atom": 125}]}], "net_reaction": {"about": "That bond's reaction with the neutral reagent, between separate molecules in the continuum with no explicit water, each at 1 mol/L but for water, which is pure. Against eight measured equilibria, ωB97M-V's net reactions are 28 kJ/mol (109%) too favourable for the four in which HF replaces a borate's OH, and 6 (47%) off on average for the rest. Against the NBS tables (Wagman et al., J. Phys. Chem. Ref. Data 11, Suppl. 2, 1982), ωB97M-V in SMD hydrates a lone HF 14 kJ/mol (43%) too weakly, and a water 4 kJ/mol (16%) too strongly, which by itself makes the side with HF too high.", "smiles": "F + F[Si](F)(N[SiH3])N[SiH3] >> F[Si](F)(F)N[SiH3] + N[SiH3]", "free_energy_at_25_C_kJ_per_mol": {"ωB97M-V": -54.6, "PBE0-D3(BJ)": -50.3, "r²SCAN-D4": -60.8, "LC-ωPBE-D3(BJ)": -46.9, "CCSD(T)": -56.7, "ωB97M-V in C-PCM": -57.0}, "energy_without_thermal_terms_by_ωB97M-V_kJ_per_mol": -46.4}, "other_saddles_or_held_points": {"about": "These are the structures' own B3LYP-D4 energies, with no thermal terms, above the reactants' complex. None is on the paths above.", "list": [{"between": ["intermediate 7", "intermediate 3"], "is_a_saddle": true, "energy_kJ_per_mol": -18.9, "changing_bonds_ang": ["N–H 1.31", "F–H 1.14"]}, {"between": ["intermediate 5", "intermediate 3"], "is_a_saddle": true, "energy_kJ_per_mol": -6.0, "changing_bonds_ang": ["Si–O 3.22"]}, {"between": ["intermediate 4", "intermediate 2"], "is_a_saddle": true, "energy_kJ_per_mol": -1.5, "changing_bonds_ang": ["Si–O 2.79", "N–H 1.51", "F–H 1.02"]}, {"between": ["intermediate 7", "intermediate 1"], "is_a_saddle": true, "energy_kJ_per_mol": 21.5, "changing_bonds_ang": ["N–H 2.43", "F–H 0.94", "O–H 1.53", "O–H 1.03"]}, {"between": ["the reactants' complex", "intermediate 7"], "is_a_saddle": true, "energy_kJ_per_mol": 25.9, "changing_bonds_ang": ["Si–F 2.39", "F–H 1.32", "F–H 1.35", "F–H 1.35", "O–H 1.06", "O–H 1.08", "O–H 1.07"]}, {"between": ["the reactants' complex", "intermediate 2"], "is_a_saddle": true, "energy_kJ_per_mol": 29.8, "changing_bonds_ang": ["Si–F 2.33", "F–H 1.08", "F–H 1.10", "O–H 1.29", "O–H 1.26"]}]}, "starts_in_the_search": 8531, "series": ["SiF–NHSiH₃, with F or NHSiH₃ on the centre, in which what changes is the number of NHSiH₃ groups on the centre", "Si(NHSiH₃)F₂–NHSiH₃ with each etchant"], "structures_ang": {"the separate cluster": ["F 1.047 -1.564 2.110", "Si 0.684 -1.222 0.575", "F 1.247 -2.531 -0.185", "N -0.971 -1.162 0.260", "Si -2.126 0.134 0.426", "N 1.510 0.198 0.194", "Si 1.306 1.330 -1.116", "H -1.381 -2.060 -0.014", "H -3.137 -0.185 1.464", "H -2.832 0.370 -0.856", "H -1.376 1.348 0.819", "H 2.313 0.393 0.799", "H 1.155 2.708 -0.588", "H 0.088 0.936 -1.858", "H 2.475 1.307 -2.031"], "the reactants' complex": ["F -2.788 0.114 -2.271", "Si -1.397 -0.263 -1.556", "F -0.976 -1.622 -2.311", "N -0.165 0.867 -1.884", "Si 0.107 2.408 -1.079", "N -1.696 -0.462 0.083", "Si -3.145 -0.403 1.048", "F 0.254 -1.244 2.187", "F 3.375 0.683 0.543", "O 1.589 0.716 2.495", "O 1.313 -2.722 0.117", "O 2.328 -0.612 -1.150", "H 0.139 0.870 -2.865", "H 1.463 2.871 -1.451", "H -0.886 3.433 -1.486", "H 0.009 2.188 0.379", "H -0.866 -0.684 0.647", "H -2.961 0.546 2.173", "H -4.261 0.045 0.185", "H -3.465 -1.737 1.616", "H 0.890 -2.289 0.888", "H 2.277 0.749 1.782", "H 0.834 -0.386 2.322", "H 1.036 1.503 2.361", "H 1.967 -1.440 -0.715", "H 0.581 -3.114 -0.385", "H 1.531 -0.121 -1.449", "H 2.913 0.105 -0.224"], "saddle 1": ["F -0.532 -2.830 0.798", "Si -0.727 -1.443 -0.054", "F -0.820 -2.044 -1.552", "N 0.757 -0.682 0.263", "Si 2.065 -1.240 1.259", "N -2.222 -0.914 0.550", "Si -3.183 -1.611 1.818", "F 1.582 2.940 0.452", "F -1.057 0.591 -1.364", "O 0.668 0.826 -2.987", "O 2.677 1.664 -1.673", "O -0.783 2.539 0.335", "H 0.899 0.236 -0.153", "H 3.130 -0.211 1.185", "H 1.657 -1.416 2.676", "H 2.609 -2.539 0.788", "H -2.602 -0.075 0.115", "H -2.419 -1.725 3.086", "H -4.344 -0.713 2.025", "H -3.676 -2.969 1.472", "H 0.564 2.761 0.424", "H -0.142 0.700 -2.266", "H 0.869 -0.043 -3.378", "H 1.509 1.135 -2.465", "H 3.241 0.943 -1.351", "H 2.336 2.113 -0.865", "H -1.120 2.208 1.183", "H -0.936 1.802 -0.321"], "intermediate 1": ["F 0.814 1.410 0.399", "Si -0.529 0.475 0.577", "F 0.194 -0.225 1.993", "N -1.857 1.048 1.496", "Si -2.152 0.835 3.188", "N -0.460 -1.085 -0.250", "Si -1.460 -1.474 -1.641", "F -1.149 1.196 -0.891", "F 2.630 0.621 -2.449", "O 2.122 -1.361 -0.871", "O 0.649 1.920 -2.746", "O 2.812 -1.040 1.567", "H -2.569 1.566 0.982", "H -2.266 -0.593 3.581", "H -1.108 1.454 4.044", "H -3.447 1.500 3.487", "H -0.416 -1.860 0.417", "H -0.906 -0.855 -2.866", "H -1.415 -2.950 -1.790", "H -2.874 -1.060 -1.477", "H 1.753 1.183 -2.584", "H 2.388 -0.600 -1.468", "H 2.539 -1.222 0.062", "H 1.099 -1.261 -0.705", "H 0.249 1.738 -3.612", "H -0.035 1.675 -2.076", "H 3.447 -0.329 1.748", "H 1.947 -0.705 1.886"], "saddle 2": ["F -0.490 -1.867 -0.013", "Si -0.875 -0.220 -0.292", "F -0.013 -0.281 -1.703", "N -2.552 -0.565 -0.259", "Si -3.320 -2.106 -0.070", "N 0.118 0.225 1.134", "Si 0.193 -0.867 2.536", "F 2.630 2.959 -0.618", "F -1.166 1.460 -0.600", "O 2.690 -1.092 -1.639", "O 2.530 0.525 0.417", "O 0.524 3.172 -1.747", "H -3.177 0.227 -0.399", "H -4.784 -1.866 -0.146", "H -3.022 -2.749 1.235", "H -2.953 -3.070 -1.140", "H 1.414 0.388 0.727", "H -1.127 -1.463 2.836", "H 1.196 -1.922 2.284", "H 0.629 -0.034 3.682", "H -0.096 1.183 1.431", "H 0.151 4.064 -1.655", "H 2.855 -2.020 -1.409", "H 1.741 -1.048 -1.863", "H 2.622 1.444 0.052", "H 2.694 -0.110 -0.352", "H 1.719 3.074 -1.098", "H -0.130 2.558 -1.334"], "intermediate 2": ["F -0.241 -0.448 -1.453", "Si -1.433 -0.743 -0.237", "F -2.524 -1.084 1.017", "N -2.480 0.384 -0.975", "Si -2.192 1.360 -2.381", "N -0.186 -0.206 1.019", "Si -0.727 0.201 2.703", "F -1.322 -2.341 -0.572", "F 3.433 1.040 -0.871", "O 1.907 -2.200 1.207", "O 2.396 -1.093 -1.242", "O 1.125 2.153 0.161", "H -3.382 0.516 -0.521", "H -1.033 2.275 -2.210", "H -3.411 2.183 -2.583", "H -1.961 0.556 -3.606", "H 0.552 -0.944 1.085", "H -1.834 1.168 2.604", "H 0.453 0.822 3.342", "H -1.095 -1.045 3.398", "H 0.624 2.510 -0.590", "H 3.007 0.110 -1.032", "H 2.561 -2.081 1.914", "H 1.659 -3.138 1.240", "H 1.461 -0.887 -1.461", "H 2.333 -1.561 -0.372", "H 0.330 0.628 0.638", "H 1.979 1.865 -0.224"], "saddle 3": ["F 1.375 1.801 0.152", "Si 0.289 1.122 -0.952", "F -0.816 0.432 -2.009", "N 1.484 -0.152 -1.303", "Si 3.234 0.241 -1.324", "N -0.924 0.955 0.413", "Si -1.890 2.425 0.881", "F 1.288 -1.855 0.447", "F 0.226 2.532 -1.766", "O 0.474 -0.287 2.560", "O -2.828 -1.077 0.096", "O -1.091 -3.162 0.397", "H 1.366 -1.068 -0.369", "H 3.869 -0.820 -2.136", "H 3.458 1.562 -1.947", "H 3.749 0.208 0.058", "H -0.423 0.609 1.270", "H -2.698 2.783 -0.300", "H -0.932 3.486 1.242", "H -2.726 2.015 2.025", "H -1.623 0.196 0.196", "H -3.221 -1.112 -0.789", "H -0.204 -2.740 0.376", "H -0.146 -0.753 3.141", "H 1.216 -0.678 -2.143", "H -2.248 -1.878 0.154", "H -1.081 -3.809 -0.325", "H 0.824 -0.976 1.957"], "intermediate 3": ["F 2.019 -2.301 0.632", "Si 1.185 -1.001 0.136", "F 1.803 -1.149 -1.412", "N -0.492 -1.283 -0.526", "Si -0.997 -2.994 -0.899", "N 1.898 0.672 0.244", "Si 2.269 1.406 1.867", "F 0.540 -0.793 1.671", "F 0.214 2.204 -0.860", "O -1.796 2.384 0.803", "O -0.852 0.565 -2.606", "O -2.556 -0.213 1.017", "H -0.606 -0.709 -1.407", "H -0.962 -3.721 0.383", "H -2.361 -2.900 -1.453", "H -0.031 -3.533 -1.872", "H -1.222 -0.891 0.132", "H 3.151 2.553 1.567", "H 2.969 0.401 2.689", "H 0.997 1.851 2.459", "H -1.043 2.361 0.153", "H 2.717 0.732 -0.376", "H 1.170 1.356 -0.250", "H -2.327 0.753 0.982", "H -0.266 0.472 -3.372", "H -2.470 2.948 0.395", "H -0.445 1.280 -2.049", "H -2.508 -0.451 1.955"], "saddle 4": ["F 0.338 0.863 -1.478", "Si -0.085 1.134 0.079", "F -0.582 2.664 0.196", "N -1.754 0.381 -0.299", "Si -2.541 0.719 -1.900", "N 1.739 1.486 0.434", "Si 2.236 2.060 2.091", "F -0.170 0.466 1.570", "F -1.610 -2.208 -0.236", "O 0.242 -2.416 -2.067", "O 1.754 -1.296 0.013", "O 0.076 -2.812 1.657", "H -2.397 0.632 0.464", "H -3.979 0.432 -1.719", "H -2.318 2.137 -2.240", "H -1.931 -0.192 -2.885", "H 2.167 0.554 0.252", "H 3.541 2.730 1.918", "H 1.204 2.999 2.566", "H 2.347 0.861 2.940", "H 2.116 2.108 -0.294", "H 1.363 -1.647 -0.818", "H -0.635 -2.602 0.991", "H 0.006 -1.798 -2.775", "H -1.682 -0.696 -0.226", "H 1.285 -1.804 0.715", "H -0.211 -2.385 2.478", "H -0.519 -2.368 -1.425"], "intermediate 4": ["F 0.928 0.959 -0.810", "Si 0.078 0.796 0.637", "F -0.188 2.445 0.740", "N -1.559 0.580 -0.343", "Si -1.673 1.283 -2.006", "N 1.722 1.013 1.636", "Si 3.272 1.227 0.716", "F -0.728 0.489 2.073", "F -2.272 -2.025 -0.873", "O 0.158 -2.211 -1.709", "O 0.456 -0.991 0.545", "O -1.321 -2.643 1.426", "H -2.302 0.983 0.241", "H -3.108 1.253 -2.368", "H -1.178 2.671 -1.985", "H -0.896 0.422 -2.914", "H 1.592 1.813 2.269", "H 4.339 1.341 1.735", "H 3.476 0.027 -0.113", "H 3.165 2.473 -0.062", "H 1.815 0.205 2.266", "H -0.181 -1.606 1.051", "H -1.822 -2.476 0.570", "H -0.828 -2.200 -1.522", "H -1.832 -0.432 -0.442", "H 0.508 -1.402 -0.387", "H -1.897 -2.322 2.137", "H 0.278 -1.675 -2.508"], "saddle 5": ["F 0.421 1.059 -1.608", "Si 0.130 0.924 0.052", "F -0.571 2.458 0.083", "N -1.625 0.175 -0.310", "Si -2.379 0.491 -1.921", "N 1.855 1.751 0.405", "Si 2.435 1.801 2.120", "F -0.143 0.753 1.713", "F -1.680 -2.686 -0.137", "O 0.291 -2.420 -1.925", "O 0.909 -0.658 0.069", "O 0.058 -2.411 1.500", "H -2.247 0.531 0.425", "H -3.791 0.059 -1.812", "H -2.310 1.933 -2.216", "H -1.674 -0.327 -2.924", "H 2.551 1.263 -0.173", "H 3.794 2.388 2.082", "H 1.524 2.673 2.883", "H 2.491 0.420 2.628", "H 1.828 2.706 0.026", "H 0.859 -1.156 -0.784", "H -0.771 -2.615 0.857", "H -0.051 -2.047 -2.751", "H -1.626 -0.858 -0.170", "H 0.521 -1.533 0.918", "H -0.292 -2.079 2.343", "H -0.510 -2.595 -1.370"], "intermediate 5": ["F -1.910 -0.106 0.320", "Si -0.468 -0.822 -0.202", "F 0.975 -1.511 -0.745", "N -1.161 -0.805 -2.027", "Si -0.033 -1.273 -3.362", "N 0.183 -0.912 1.615", "Si -0.716 -0.022 2.901", "F -1.146 -2.361 -0.011", "F 2.516 1.316 -0.599", "O -1.090 3.070 0.027", "O 2.953 -0.010 1.716", "O 0.239 0.760 -0.447", "H -1.990 -1.412 -2.053", "H -0.779 -1.075 -4.626", "H 0.309 -2.696 -3.192", "H 1.136 -0.378 -3.317", "H -1.528 0.138 -2.209", "H -0.812 1.395 2.506", "H 0.087 -0.150 4.139", "H -2.033 -0.658 3.083", "H -1.384 3.082 0.952", "H -0.309 1.564 -0.264", "H 0.231 -1.906 1.869", "H 3.086 0.625 2.436", "H 1.177 -0.595 1.632", "H -1.909 3.158 -0.488", "H 2.923 0.536 0.898", "H 1.455 1.046 -0.550"], "saddle 6": ["F -1.783 0.123 -2.635", "Si -1.078 -0.951 -1.570", "F 0.226 -1.098 -2.547", "N -0.112 -2.080 -0.325", "Si -0.935 -2.613 1.199", "N 0.994 1.435 -1.131", "Si 0.159 2.881 -1.555", "F -2.079 -2.186 -1.936", "F 2.405 -1.207 0.726", "O 2.064 0.619 2.260", "O -1.598 -0.097 -0.234", "O -0.476 1.308 1.912", "H 0.191 -2.907 -0.855", "H -0.732 -1.563 2.210", "H -0.275 -3.872 1.611", "H -2.360 -2.847 0.905", "H 1.190 1.242 -0.151", "H 0.026 2.907 -3.032", "H -1.184 2.878 -0.925", "H 0.826 4.151 -1.140", "H 1.783 1.145 -1.705", "H -2.188 0.643 -0.449", "H 1.110 0.912 2.159", "H 2.607 1.389 2.029", "H 0.781 -1.623 -0.061", "H -0.834 0.753 1.183", "H -1.008 1.076 2.689", "H 2.280 -0.417 1.368"], "the products' complex": ["F 0.950 2.593 -0.943", "Si 1.140 0.975 -0.496", "F 2.084 1.421 0.874", "N 1.454 -0.910 0.002", "Si 0.646 -2.181 -0.975", "N -2.631 0.473 -0.771", "Si -2.576 0.705 -2.586", "F 2.555 0.854 -1.429", "F 0.214 0.422 -1.821", "O 1.345 1.091 3.469", "O -0.322 0.942 0.458", "O 0.517 -1.445 2.755", "H 2.469 -1.065 -0.005", "H 1.148 -2.132 -2.361", "H 1.010 -3.484 -0.368", "H -0.813 -1.995 -0.884", "H -2.890 -0.488 -0.512", "H -1.896 1.985 -2.834", "H -1.919 -0.475 -3.166", "H -3.998 0.770 -2.986", "H 1.683 1.290 2.570", "H 1.167 -1.044 0.991", "H -3.331 1.084 -0.329", "H 2.120 1.144 4.049", "H -1.693 0.680 -0.278", "H 1.066 -2.114 3.189", "H -0.319 1.486 1.256", "H 0.820 -0.583 3.129"], "saddle 7": ["F 1.733 -1.996 0.782", "Si 1.015 -0.707 0.118", "F 1.670 -0.917 -1.396", "N -0.609 -1.244 -0.573", "Si -0.896 -3.032 -0.763", "N 2.081 0.796 0.300", "Si 2.454 1.475 1.947", "F 0.232 -0.228 1.507", "F 0.094 1.788 -0.986", "O -1.886 2.342 0.595", "O -0.997 0.389 -2.869", "O -2.869 -0.196 0.756", "H -0.738 -0.794 -1.513", "H -0.927 -3.598 0.598", "H -2.197 -3.161 -1.447", "H 0.212 -3.575 -1.570", "H -1.406 -0.864 0.001", "H 3.625 2.354 1.747", "H 2.778 0.350 2.843", "H 1.275 2.241 2.385", "H -1.508 2.660 1.428", "H 2.933 0.695 -0.267", "H 1.465 1.478 -0.240", "H -2.568 0.749 0.780", "H -0.371 0.255 -3.596", "H -1.101 2.163 0.005", "H -0.558 1.041 -2.259", "H -2.933 -0.464 1.686"], "intermediate 6": ["F 1.508 -2.175 0.354", "Si 0.167 -1.490 -0.400", "F -0.843 -2.735 0.117", "N -1.375 -0.626 -1.210", "Si -1.618 -0.851 -2.986", "N -0.260 -0.552 1.261", "Si 0.705 -0.976 2.731", "F 1.087 -0.142 -0.884", "F 0.488 -2.272 -1.855", "O -1.376 2.244 -0.847", "O 0.370 2.339 1.270", "O 2.826 1.580 0.329", "H -2.222 -0.946 -0.725", "H -1.912 -2.269 -3.256", "H -0.421 -0.356 -3.688", "H -2.791 -0.018 -3.342", "H -1.342 0.404 -1.037", "H 0.570 -2.420 2.991", "H 2.097 -0.547 2.517", "H 0.104 -0.205 3.845", "H -0.734 2.387 -0.111", "H 3.364 1.138 1.003", "H -1.254 -0.706 1.473", "H 2.344 0.857 -0.122", "H 0.347 2.965 2.009", "H -0.979 2.681 -1.615", "H -0.173 0.474 1.143", "H 1.322 2.213 1.035"], "held point 1": ["F -0.009 -1.356 -1.533", "Si 0.778 0.045 -1.827", "F 0.448 1.648 -1.812", "N 1.039 0.172 0.060", "Si 1.848 1.632 0.748", "N -2.505 0.602 -1.062", "Si -2.694 2.307 -0.959", "F 2.357 -0.218 -2.082", "F 0.347 -0.034 -3.426", "O -1.350 -0.481 1.548", "O -0.181 -2.927 1.922", "O 2.310 -2.330 0.825", "H 0.118 0.053 0.540", "H 0.832 2.690 0.887", "H 2.941 2.028 -0.161", "H 2.383 1.238 2.069", "H 1.561 -0.682 0.346", "H -4.047 2.774 -0.529", "H -2.441 2.928 -2.284", "H -1.718 2.812 0.037", "H -2.294 0.084 -0.207", "H 2.615 -2.867 0.077", "H -3.086 0.055 -1.694", "H 3.053 -2.321 1.449", "H -0.597 -3.628 1.397", "H -1.426 -0.041 2.407", "H -0.989 -1.382 1.743", "H 0.709 -2.799 1.520"], "intermediate 7": ["F 0.807 1.240 -2.421", "Si 0.318 1.675 -0.920", "F -0.611 2.936 -1.547", "N 1.509 0.280 -0.229", "Si 3.289 0.497 -0.403", "N -1.035 0.963 -0.162", "Si -2.678 1.521 -0.191", "F 1.030 -0.127 2.599", "F 1.328 2.756 -0.206", "O 0.500 -2.189 -1.400", "O -1.139 -1.182 2.691", "O -1.612 -2.437 0.384", "H 1.312 0.155 0.781", "H 3.905 -0.849 -0.392", "H 3.567 1.184 -1.678", "H 3.751 1.290 0.753", "H -0.903 0.091 0.347", "H -3.249 1.569 -1.561", "H -2.837 2.866 0.417", "H -3.464 0.547 0.609", "H -1.330 -1.646 1.823", "H -1.835 -0.513 2.789", "H -2.392 -2.066 -0.056", "H 0.235 -2.079 -2.327", "H 1.217 -0.615 -0.667", "H -0.881 -2.347 -0.272", "H 1.095 -2.955 -1.399", "H 0.105 -0.564 2.638"]}, "run_times": ["search by a learned potential (OrbMol-v2) plus a model of solvation (28 atoms): 1,454 s on 32 vCPUs (AMD EPYC).", "convergence of saddles, with the descents to their ends, by B3LYP-D4 in C-PCM water, in PySCF, 14 runs (28 atoms): 455 to 1,017 s each on 8 vCPUs (AMD EPYC, Intel Xeon).", "relaxation of the lowest candidates by B3LYP-D4 in C-PCM water, in PySCF, 10 runs (28 atoms): 86 to 888 s each on 8 vCPUs (AMD EPYC, Intel Xeon).", "vibrations by B3LYP-D4 in C-PCM water, in PySCF, 17 runs (28 atoms): 611 to 1,257 s each on 32 vCPUs (AMD EPYC, Intel Xeon).", "def2-TZVPD single points in PySCF, in four functionals in SMD water, and in ωB97M-V also in C-PCM and a vacuum, 25 runs (2 to 28 atoms): 11 to 1,605 s each on 4 vCPUs (AMD EPYC, Intel Xeon).", "search by a learned potential (OrbMol-v2) plus a model of solvation, 2 runs (13 to 15 atoms): 138 to 159 s each on 16 vCPUs (AMD EPYC).", "relaxation of the lowest candidates by B3LYP-D4 in C-PCM water, in PySCF, 5 runs (2 to 15 atoms): 12 to 218 s each on 4 vCPUs (AMD EPYC).", "vibrations by B3LYP-D4 in C-PCM water, in PySCF (15 atoms): 170 s on 16 vCPUs (AMD EPYC).", "vibrations by B3LYP-D4 in C-PCM water, in PySCF, 4 runs (2 to 13 atoms): 7 to 175 s each on 4 vCPUs (AMD EPYC).", "search by a learned potential (OrbMol-v2) plus a model of solvation, 3 runs (2 to 10 atoms): 11 to 213 s each on 4 vCPUs (AMD EPYC)."]}